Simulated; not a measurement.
{"formula": "Li2BaV2O7", "space_group": "R32", "property": "refractive index and optical absorption", "method": {"name": "r²SCAN by independent particles, moved to HSE06's gap, without excitons, local fields, phonons or spin–orbit coupling", "program": "dft", "known_error": "In our tests on 54 crystals with direct gaps over 1.2 eV, it missed the refractive index measured below the gap by 3% on average, while Abbe numbers were about a quarter too high, and absorption near the edge was often only half the measured."}, "notes": ["The onsets share the error of HSE06's gap. In our tests on 35 oxides of early transition metals to which it gave over 4 eV, HSE06's gap was always wider than the measured one, mostly an edge of absorption, by 1.0 eV on average.", "Coordinates of k are in the reciprocal axes of the conventional cell.", "The remaining notes are on the crystal's structure and ground state.", "In a chromate or an alkali metal's vanadate, the gap in r²SCAN can be too wide, as four were by 15 to 23% in our tests."], "structure": {"cell": {"a": 5.535, "c": 23.909}, "sites": [["Li", "6c", 0, 0, 0.2526], ["Ba", "3a", 0, 0, 0], ["V", "6c", 0, 0, 0.4256], ["O", "3b", 0, 0, 0.5], ["O", "18f", 0.0276, 0.4046, 0.0682]], "relaxed_in": "r²SCAN", "starting_structure": "a calculated one from the Alexandria database"}, "values": {"refractive_index_at_long_wavelengths": 1.75, "electronic_permittivity": 3.06, "refractive_index_at_589_nm": 1.79, "refractive_index_at_589_nm_by_polarisation": {"across c": 1.8, "along c": 1.77}, "birefringence_at_long_wavelengths": 0.039, "birefringence_at_589_nm": 0.036, "abbe_number": 27, "onset_of_direct_absorption_at_1_per_μm_eV": 5.13, "onset_above_band_gap_eV": 0.02, "onset_of_direct_absorption_at_10_per_μm_eV": 5.2, "direct_absorption_at_589_nm_per_μm": 0, "efficiency_of_an_ideal_solar_cell_0.5_μm_thick_by_direct_absorption_percent": 0.0}, "ground_state": {"method": "r²SCAN", "program": "dft", "energy_above_hull_meV_per_atom": 54, "magnetic_order": "none"}, "notes_on_the_results": {"notes": ["Every transition is moved up by 1.21 eV, which makes the least direct gap 5.13 eV, as in HSE06. The band gap in HSE06 is 5.11 eV, and without phonons nothing is absorbed between the two.", "The transition across r²SCAN's least direct gap, at a point near k = (0.04, 0, 0.17), is weak: its Kane energy 2|p|²/m is 0.12 eV, as a mean over polarisations (0.07 across c and 0.22 along c). That is summed over the 2 transitions within about 0.03 eV of the lowest. The first transition at that point whose mean Kane energy is 1 eV or more lies 2.50 eV higher. But absorption is strong just above that gap, so the transition across the least direct gap doesn't describe the edge.", "The polarisations' onsets lie close together: their spread, from where one reaches 1 per μm to where all do, is 0.01 eV.", "Up to 12 eV, the mean ε₂, smoothed by 0.1 eV, has 7 peaks, of which the lowest in energy and the most prominent are 3.5 at 5.5 eV, 4.7 at 6.2 eV, 5.7 at 9.1 eV and 5.3 at 9.8 eV."]}, "run_times": {"this_property": ["HSE06 single point with band energies (12 atoms, 36 k-points, bands at 4 k-points): 31 s on 16 vCPUs (Intel Xeon).", "r²SCAN single point with independent-particle optics (12 atoms, 108 k-points, 100 bands, k·p interpolation between the k-points): 50 s on 4 vCPUs (Intel Xeon).", "r²SCAN single point with independent-particle optics (12 atoms, 108 k-points, 1 k-point for the optics, 39 empty bands): 21 s on 4 vCPUs (Intel Xeon).", "Together these used 13 vCPU-minutes."]}}